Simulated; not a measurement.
{"material": "amorphous C₆₀H₄₀ at 2.618 g/cm³", "family": "covalent amorphous films", "design": {"base": "C", "second": "H", "second_percent": 40, "third": null, "third_percent": 0, "fourth": null, "fourth_percent": 0, "packing": 104}, "nominal_atomic_percent": {"C": 60.0, "H": 40.0}, "method": "One cell of this glass, which learned potentials quenched from the melt and DFT then relaxed. One cell's values scatter about the glass's. Springs hindered gas molecules from forming while it was hot, and where there is Si they also hinder any O from bonding to C or H. The density is an input. So fast a quench leaves far more dangling bonds than a real film has, and the composition may really crystallise or unmix. VASP then calculated the cells in r²SCAN+rVV10 at one k-point, without spin. A cell counts as relaxed if no force is over 0.15 eV/Å. A learned potential proposes how the ions follow a strain or a field, and directions in which it slides are pinned. That can leave one cell's modulus a fifth too high. The moduli are Voigt's averages, an upper bound. Neighbours are counted within 0.4 Å of the sum of their covalent radii but not across four-membered rings, and their means are over the atoms other than hydrogen. The mean bond length averages each kind of bond's median, and leaves out bonds to hydrogen. The formation energy is from the elements' crystals and molecules, whose runs had their own cutoff and k-meshes, with no correction. The electrons' responses are plain r²SCAN's. The spectrum is of independent electrons on a finer mesh, with the empty bands raised by HSE06's shift. The index is at 633 nm, from ε∞ in a finite field, with that spectrum's dispersion. A defect's absorption can pull a cell's index below √ε∞.", "check_against_measurements": {"summary": "Against measurements on deposited films, at their measured densities, this method's mean error, and its root-mean-square error in a change, were: Young's modulus 15% high and 31% (9 cases, and 4 with no value); index 31% high and 76% (10 cases, and 7 with no value); dielectric constant κ 4% low and 23% (13 cases, and 1 with no value). Over amorphous materials of all sorts, they were 1% high and 2% for 50 bond lengths, and 1% high and 13% for 53 coordination numbers. The index did no better than predicting no change. No formation energy or thermal conductivity was compared.", "properties": {"Young's modulus": {"bar": "missed, with an error in a change of 31%, against a bar of 22% and 143% for predicting no change", "least_change_taken_as_resolved": "37%"}, "dielectric constant κ": {"bar": "missed, with an error in a change of 23%, against a bar of 15% and 40% for predicting no change", "least_change_taken_as_resolved": "27%"}, "mean bond length": {"bar": "missed, with an error in a change of 2.7% among films, against a bar of 2% and 22% for predicting no change", "least_change_taken_as_resolved": "4%"}, "mean coordination number": {"bar": "missed, with an error in a change of 13% (15% among films), against a bar of 10% and 69% for predicting no change", "least_change_taken_as_resolved": "17%"}}, "failed": {"refractive index": "an error in a change of 76%, against a bar of 3.5% and 18% for predicting no change"}}, "atoms_in_the_cell": {"C": 84, "H": 56}, "density_g_per_cm3": 2.618, "youngs_modulus_gpa": 455.49, "mean_coordination": 3.762, "mean_bond_length_angstrom": 1.493, "formation_energy_ev_per_atom": 0.29, "pressure_gpa": 37.769, "bulk_modulus_gpa": 315.417, "shear_modulus_gpa": 180.848, "hse06_gap_between_levels_at_gamma_ev": 0.551, "failures": ["It gave no response to a field. Its gap in r²SCAN is under 0.25 eV, which is too narrow for a finite field."], "structure_from_the_learned_potential": {"cubic_cell_side_angstrom": 8.775, "positions_angstrom": {"C": [[5.859, 0.159, 0.362], [8.141, 8.441, 7.887], [6.417, 2.639, 2.176], [2.393, 0.006, 0.773], [0.92, 4.962, 6.997], [2.803, 7.088, 4.963], [6.611, 7.9, 6.075], [5.933, 1.321, 4.761], [0.55, 1.39, 3.206], [8.718, 0.847, 1.96], [1.523, 4.104, 6.128], [2.431, 7.48, 7.621], [2.74, 4.539, 3.539], [2.362, 4.969, 2.165], [4.874, 0.861, 2.473], [1.797, 0.518, 3.318], [4.862, 3.379, 5.554], [6.199, 1.336, 2.684], [3.568, 8.1, 1.33], [2.511, 1.357, 0.279], [6.411, 5.231, 7.086], [2.593, 0.775, 4.529], [0.644, 3.554, 1.859], [7.003, 5.896, 1.094], [2.481, 3.034, 3.411], [7.964, 5.519, 0.065], [4.058, 5.167, 3.963], [4.707, 3.65, 7.946], [5.388, 2.956, 6.872], [2.719, 3.569, 6.487], [3.267, 4.846, 1.181], [0.922, 5.004, 1.883], [3.577, 8.434, 4.991], [0.99, 2.862, 3.127], [3.035, 7.341, 2.645], [4.874, 7.482, 4.382], [5.45, 3.385, 3.114], [3.52, 2.666, 5.642], [0.609, 5.647, 0.511], [5.36, 5.029, 8.114], [0.521, 7.317, 2.2], [6.224, 2.487, 0.651], [0.97, 6.994, 0.845], [5.466, 7.038, 5.683], [6.646, 1.204, 0.086], [8.492, 1.485, 5.557], [1.422, 5.047, 8.278], [6.395, 5.765, 3.411], [4.755, 2.72, 0.347], [1.655, 7.839, 3.1], [3.74, 6.655, 3.887], [3.32, 3.914, 7.664], [2.924, 2.176, 4.471], [7.529, 6.118, 7.511], [6.916, 5.245, 4.738], [8.267, 5.757, 5.118], [0.109, 5.953, 2.767], [5.17, 4.877, 3.015], [4.654, 5.286, 1.637], [6.028, 7.28, 3.361], [6.961, 0.813, 3.784], [8.278, 1.29, 4.224], [4.006, 1.437, 0.124], [7.109, 3.731, 4.761], [1.567, 1.515, 7.879], [5.79, 5.11, 0.745], [5.795, 7.772, 8.316], [0.185, 2.058, 8.167], [7.264, 8.145, 3.454], [7.801, 1.128, 7.908], [1.398, 7.203, 4.452], [0.401, 6.097, 4.205], [2.688, 4.624, 8.634], [6.309, 0.622, 6.055], [8.649, 5.926, 6.534], [4.604, 4.845, 5.375], [1.763, 7.75, 0.114], [7.473, 5.512, 2.442], [5.856, 2.921, 4.554], [7.018, 7.554, 7.488], [4.612, 0.407, 1.107], [8.135, 8.273, 2.216], [5.862, 5.595, 5.73], [7.508, 1.257, 6.495]], "H": [[1.308, 3.214, 1.086], [4.133, 1.591, 2.772], [3.669, 1.781, 6.255], [7.874, 4.44, 8.673], [5.101, 1.949, 6.986], [6.835, 3.197, 0.106], [5.513, 0.677, 6.772], [5.629, 7.44, 2.369], [7.795, 3.479, 3.984], [0.71, 0.708, 1.22], [6.828, 6.941, 1.076], [0.134, 2.387, 0.385], [6.185, 4.167, 0.985], [4.931, 7.992, 7.692], [8.434, 3.37, 1.491], [7.928, 7.76, 4.19], [1.764, 7.507, 6.781], [7.505, 8.116, 1.372], [4.199, 1.028, 7.911], [0.677, 1.854, 5.85], [5.44, 6.945, 0.099], [7.979, 1.484, 1.54], [4.269, 3.164, 1.202], [1.499, 0.582, 7.352], [3.158, 8.257, 7.451], [2.016, 2.182, 7.189], [6.46, 2.925, 6.966], [0.498, 3.398, 3.917], [8.491, 8.155, 0.07], [2.937, 6.528, 7.633], [0.854, 7.931, 5.068], [6.953, 4.311, 6.983], [7.634, 3.489, 5.669], [4.655, 0.046, 3.115], [4.532, 6.348, 1.738], [2.259, 2.108, 1.027], [2.909, 6.476, 5.833], [2.393, 0.895, 2.5], [4.939, 1.024, 4.517], [7.486, 7.692, 5.499], [7.553, 4.446, 2.443], [2.692, 6.453, 2.127], [3.777, 7.275, 0.658], [3.907, 8.75, 5.971], [1.032, 3.816, 5.232], [0.176, 8.293, 7.197], [1.931, 0.66, 5.411], [7.409, 2.937, 2.419], [0.026, 2.947, 7.564], [3.876, 5.178, 6.091], [0.438, 6.851, 6.538], [4.577, 5.757, 7.929], [4.485, 2.978, 2.924], [4.691, 7.107, 6.43], [2.917, 2.74, 2.444], [1.999, 4.923, 4.226]]}}, "structure_relaxed_by_dft": {"cubic_cell_side_angstrom": 8.775, "positions_angstrom": {"C": [[5.825, 0.187, 0.312], [8.126, 8.427, 7.919], [6.462, 2.633, 2.138], [2.384, 0.042, 0.802], [0.905, 4.949, 6.976], [2.791, 7.07, 4.965], [6.602, 7.892, 6.093], [5.951, 1.292, 4.809], [0.536, 1.419, 3.202], [8.706, 0.852, 1.967], [1.503, 4.078, 6.107], [2.42, 7.509, 7.605], [2.745, 4.53, 3.508], [2.37, 4.981, 2.13], [5.071, 0.782, 2.432], [1.768, 0.517, 3.335], [4.862, 3.373, 5.546], [6.252, 1.326, 2.673], [3.568, 8.153, 1.357], [2.509, 1.392, 0.273], [6.41, 5.23, 7.075], [2.564, 0.747, 4.552], [0.649, 3.566, 1.846], [7.014, 5.891, 1.082], [2.48, 3.027, 3.341], [7.971, 5.508, 0.05], [4.06, 5.155, 3.948], [4.716, 3.664, 7.927], [5.404, 2.963, 6.864], [2.697, 3.521, 6.455], [3.273, 4.884, 1.141], [0.926, 5.013, 1.858], [3.557, 8.423, 5.002], [1.006, 2.873, 3.119], [3.043, 7.358, 2.657], [4.862, 7.469, 4.391], [5.477, 3.361, 3.073], [3.542, 2.656, 5.619], [0.613, 5.662, 0.489], [5.353, 5.041, 8.095], [0.501, 7.326, 2.195], [6.244, 2.49, 0.629], [0.974, 7.01, 0.826], [5.462, 7.026, 5.687], [6.641, 1.206, 0.06], [8.516, 1.478, 5.575], [1.42, 5.058, 8.248], [6.394, 5.763, 3.405], [4.767, 2.744, 0.327], [1.632, 7.837, 3.109], [3.735, 6.645, 3.889], [3.313, 3.901, 7.631], [3.118, 2.114, 4.342], [7.524, 6.115, 7.505], [6.91, 5.225, 4.726], [8.256, 5.739, 5.104], [0.106, 5.958, 2.752], [5.176, 4.868, 2.998], [4.659, 5.296, 1.624], [6.03, 7.277, 3.381], [6.959, 0.829, 3.83], [8.287, 1.313, 4.241], [3.995, 1.483, 0.105], [7.104, 3.715, 4.744], [1.555, 1.493, 7.874], [5.792, 5.129, 0.728], [5.766, 7.761, 8.325], [0.188, 2.055, 8.158], [7.263, 8.159, 3.485], [7.813, 1.116, 7.915], [1.384, 7.188, 4.458], [0.391, 6.082, 4.194], [2.687, 4.628, 8.595], [6.317, 0.612, 6.088], [8.64, 5.919, 6.516], [4.605, 4.838, 5.362], [1.769, 7.764, 0.114], [7.471, 5.507, 2.431], [5.851, 2.892, 4.547], [7.007, 7.544, 7.503], [4.605, 0.474, 1.106], [8.116, 8.288, 2.231], [5.86, 5.588, 5.718], [7.531, 1.248, 6.508]], "H": [[1.301, 3.224, 1.061], [4.025, 1.872, 3.822], [3.7, 1.76, 6.216], [7.889, 4.431, 8.653], [5.127, 1.958, 6.983], [6.864, 3.189, 0.083], [5.558, 0.668, 6.846], [5.64, 7.45, 2.385], [7.79, 3.478, 3.958], [0.72, 0.687, 1.247], [6.874, 6.94, 1.068], [0.131, 2.409, 0.369], [6.158, 4.182, 0.979], [4.904, 7.917, 7.68], [8.435, 3.389, 1.488], [7.942, 7.764, 4.203], [1.738, 7.473, 6.777], [7.452, 8.16, 1.403], [4.178, 1.051, 7.896], [0.678, 1.891, 5.887], [5.437, 6.96, 0.16], [7.984, 1.47, 1.494], [4.289, 3.195, 1.178], [1.441, 0.528, 7.422], [3.104, 8.32, 7.406], [2.004, 2.079, 7.107], [6.475, 2.926, 6.96], [0.516, 3.413, 3.91], [8.438, 8.15, 0.12], [2.988, 6.588, 7.618], [0.844, 7.906, 5.092], [6.949, 4.309, 6.969], [7.647, 3.465, 5.643], [4.661, 0.116, 3.142], [4.525, 6.353, 1.763], [2.234, 2.126, 1.021], [2.894, 6.458, 5.837], [2.366, 0.873, 2.504], [4.995, 0.926, 4.548], [7.481, 7.687, 5.518], [7.537, 4.442, 2.434], [2.711, 6.501, 2.087], [3.801, 7.343, 0.664], [3.9, 8.734, 5.98], [1.023, 3.849, 5.187], [0.169, 8.255, 7.241], [1.907, 0.718, 5.425], [7.457, 2.911, 2.383], [0.024, 2.925, 7.526], [3.875, 5.165, 6.08], [0.42, 6.851, 6.504], [4.571, 5.77, 7.91], [4.542, 2.924, 2.796], [4.684, 7.081, 6.439], [2.938, 2.757, 2.391], [2.005, 4.907, 4.201]]}}, "run_times": ["melt and quenches on learned NEPs in LAMMPS, and an anneal on PET-MAD-S 1.6, 6 runs (140 atoms): 12,136 to 15,176 s each on 4 vCPUs (AMD EPYC).", "r²SCAN+rVV10 relaxation in VASP, 6 runs (140 atoms): 309 to 4,183 s each on 16 vCPUs (AMD EPYC, Intel Xeon).", "r²SCAN response to a field in VASP, with no result, 3 runs: 137 to 288 s each on 16 vCPUs (AMD EPYC, Intel Xeon).", "r²SCAN+rVV10 elastic constants in VASP, 6 runs (140 atoms): 730 to 2,597 s each on 16 vCPUs (AMD EPYC, Intel Xeon).", "HSE06 levels in VASP, 4 runs (140 atoms): 190 to 527 s each on 16 vCPUs (AMD EPYC, Intel Xeon).", "r²SCAN optical spectrum in VASP, 4 runs (140 atoms): 369 to 1,214 s each on 16 vCPUs (AMD EPYC).", "r²SCAN response to a field in VASP (140 atoms): 1,086 s on 16 vCPUs (AMD EPYC).", "r²SCAN+rVV10 force constants in VASP (140 atoms): 449 s on 16 vCPUs (Intel Xeon)."]}